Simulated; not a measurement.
{"series": "Adatoms on Cu(100) with Bi in a quarter of its top layer", "what_changes": "the adatom", "about": "These values are gathered from the members' own records, and the series may have further members that aren't given here. A pair of members is compared in the methods that have both. The methods disagree on it if two put it in opposite orders, each by more than any stated margin, and it's otherwise too close to tell if one is within that margin. Signs are counted likewise. A percentage is null where the mean size is within the margin. Agreement between methods doesn't show that they're right.", "quantities": [{"quantity": "adsorption energy, in eV", "methods_and_checks": ["Plane-wave PAW in the DFT code. Sites and paths were searched on a learned potential that was corrected to each member's first method, and were converged in every semilocal one, while any hybrid's values are single points. An adsorption energy is from the clean slab and the free atom, and is negative where the atom binds. Against 26 measured adsorption energies of metal atoms, nearly all on metals, r²SCAN+rVV10's median error is 26% (0.53 eV; always guessing the measured median gives 15%), and it binds too strongly in 21. That misses our mark of 10%."], "members": [{"member": "Co", "note": "Its own record lists a doubt, and the adatom is only metastable on the surface. A rearranged structure has an adsorption energy of -4.18 eV in r²SCAN+rVV10.", "r²SCAN+rVV10": -2.913, "PBEsol": -3.259, "RPBE": -2.221}, {"member": "Cu", "note": "Its own record lists a doubt, and the adatom is only metastable on the surface. A rearranged structure has an adsorption energy of -3.87 eV in r²SCAN+rVV10.", "r²SCAN+rVV10": -2.971, "PBEsol": -2.877, "RPBE": -2.086}, {"member": "W", "note": "Its own record lists a doubt, and the adatom is only metastable on the surface. A rearranged structure has an adsorption energy of -6.21 eV in r²SCAN+rVV10.", "r²SCAN+rVV10": -3.009, "PBEsol": -3.741, "RPBE": -2.796}], "agreement": {"margin": 0.02, "all methods": {"on_each_member's_sign": {"agree": 3, "disagree": 0}, "on_each_pair's_order": {"agree": 2, "disagree": 1}}, "PBEsol against r²SCAN+rVV10": {"on_each_member's_sign": {"agree": 3, "disagree": 0}, "on_each_pair's_order": {"agree": 2, "disagree": 1}, "mean_difference": -0.328, "mean_absolute_difference_as_percent_of_the_mean_size": 13.2, "mean_absolute_difference_in_changes_between_members_as_percent_of_their_mean_size": 860.4}, "RPBE against r²SCAN+rVV10": {"on_each_member's_sign": {"agree": 3, "disagree": 0}, "on_each_pair's_order": {"agree": 2, "disagree": 1}, "mean_difference": 0.597, "mean_absolute_difference_as_percent_of_the_mean_size": 20.1, "mean_absolute_difference_in_changes_between_members_as_percent_of_their_mean_size": 700.0}}}]}